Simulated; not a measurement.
{"formula": "PrCoGa", "space_group": "Pnma", "property": "Bader charges", "method": {"name": "r²SCAN, with Bader's analysis of the density", "program": "our DFT code", "known_error": "In our tests on ten compounds of lanthanides with 4f in the core, our DFT code's charge on the lanthanide was 0.03 to 0.08 e higher than VASP's, and no other element's differed by more."}, "notes": ["A Bader charge is not an oxidation state: in a salt it's usually smaller, and in an alloy it also counts how the atoms share the space.", "Our own script averages the atoms' charges, and gives any maximum of the density on a bond between two like atoms of a non-metal or metalloid to those atoms.", "Electrons between the atoms, as in an electride, count as an atom's unless the density has a maximum there.", "The remaining notes are on the crystal's structure and ground state.", "Pr is calculated as trivalent, with its 4f electrons held in the core, so their moment and levels are left out. Its PAW file is pslibrary's, regenerated with an added f projector that was set by agreement with VASP.", "r²SCAN puts the magnetic metals Cr, Fe and Co too low in energy beside many of their compounds, so one that has been made can seem unstable, most of all where that element is among its competing phases.", "A non-collinear magnetic order, of which none was calculated, may be lower.", "r²SCAN can give a metal moments that are too large, or that the real one lacks, and can choose the wrong order."], "caution": "The crystal's structure or ground state is in some doubt; see the notes after the results.", "values": {"mean_charges_e": {"Pr": 1.24, "Co": -0.59, "Ga": -0.65}, "mean_basin_volumes_Å3": {"Pr": 21.3, "Co": 17.5, "Ga": 20.7}}, "structure": {"cell": {"a": 7.616, "b": 4.611, "c": 6.777}, "sites": [["Pr", "4c", 0.0345, 0.25, 0.1832], ["Co", "4c", 0.3604, 0.25, 0.9298], ["Ga", "4c", 0.1862, 0.25, 0.6151]], "relaxed_in": "r²SCAN", "starting_structure": "a calculated one from the Materials Project"}, "ground_state": {"method": "r²SCAN", "program": "our DFT code", "energy_above_hull_meV_per_atom": 90, "magnetic_order_without_4f_moments": "antiferromagnetic"}, "notes_on_the_results": {"notes": ["The remaining notes are on the crystal's structure and ground state.", "The crystal's relaxation moved far from the starting structure.", "Another structure of this formula, one from OQMD in space group P4/nmm, lies 41 meV per atom below the crystal.", "In its magnetic order, a distortion strains the crystal by up to 0.3% and shifts atoms by up to 0.03 Å, which is averaged out in the structure that is given."]}, "run_times": {"this_property": ["Our DFT code, r²SCAN single point with Bader charges (24 atoms, 192 k-points, spin-polarised): 2.0 min on 16 vCPUs (AMD EPYC)."]}}